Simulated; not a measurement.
{"material": "amorphous Ni₅₄Ti₂₇Hf₁₉", "nominal_atomic_percent": {"Hf": 19.0, "Ni": 54.0, "Ti": 27.0}, "how_its_cells_were_made": "The learned potential PET-MAD-S 1.6 cooled 6 melts of about 100 atoms (starting temperature 1900 to 2100 K) at 15 to 16 K/ps, with its pressure corrected to DFT's, to 45% of their starting temperature, and then to 300 K in a few ps. VASP, in r²SCAN at one k-point, without spin, then relaxed each glass's atoms and volume at 0 K. So fast a quench leaves more disorder than a real glass has, and the composition may really crystallise or unmix.", "cell": "Number 1 of 6. One cell's values scatter about the glass's.", "atoms_in_the_cell": {"Hf": 19, "Ni": 54, "Ti": 27}, "structure": {"method": "A learned potential's quench, relaxed in r²SCAN by VASP.", "cubic_cell_side_angstrom": 11.227, "positions_angstrom": {"Hf": [[1.09, 1.49, 10.16], [0.99, 4.65, 4.71], [5.24, 4.8, 6.6], [9.15, 4.05, 9.56], [10.85, 6.48, 10.15], [7.72, 4.36, 4.35], [0.36, 0.09, 7.37], [3.3, 6.98, 5.01], [7.53, 10.8, 0.04], [8.8, 10.38, 8.44], [6.8, 1.92, 6.39], [4.62, 2.98, 11.15], [0.88, 9.48, 9.73], [9.87, 3.17, 6.32], [3.5, 2.42, 5.23], [8.19, 7.0, 8.73], [5.09, 7.64, 2.36], [10.54, 0.32, 4.22], [2.49, 0.2, 3.09]], "Ni": [[6.67, 9.08, 9.18], [10.09, 9.68, 6.06], [10.08, 3.15, 3.63], [11.11, 3.84, 11.21], [4.19, 5.48, 0.57], [7.92, 10.56, 2.78], [9.74, 5.69, 3.71], [2.67, 4.62, 6.78], [6.24, 10.31, 6.95], [9.92, 8.91, 3.66], [1.0, 9.19, 2.69], [10.28, 11.08, 10.33], [1.87, 7.2, 9.25], [5.33, 9.34, 0.08], [4.5, 0.81, 6.98], [5.84, 9.1, 4.36], [5.3, 0.69, 0.43], [4.49, 1.85, 2.57], [7.67, 4.2, 7.49], [7.51, 6.14, 2.28], [0.36, 4.93, 2.19], [1.69, 5.75, 0.17], [2.76, 1.52, 0.91], [10.04, 5.52, 7.57], [2.15, 0.32, 5.77], [3.44, 9.12, 3.64], [5.52, 6.74, 8.73], [8.05, 1.75, 8.6], [2.29, 3.63, 10.62], [5.54, 2.85, 8.48], [8.54, 6.18, 0.02], [9.25, 1.29, 2.14], [10.43, 1.98, 8.55], [1.1, 2.08, 4.28], [3.54, 7.02, 7.42], [8.16, 1.64, 4.3], [5.9, 6.28, 4.45], [8.1, 8.56, 6.8], [5.76, 2.92, 4.24], [10.56, 8.23, 8.04], [2.75, 11.1, 8.42], [7.78, 6.16, 6.22], [9.16, 0.77, 6.51], [1.18, 10.83, 0.82], [1.95, 8.97, 7.31], [0.95, 8.13, 0.54], [3.73, 4.69, 4.2], [1.15, 2.52, 6.75], [0.54, 7.09, 4.06], [7.0, 4.3, 0.72], [9.41, 8.66, 10.62], [5.55, 0.43, 4.58], [7.03, 2.2, 10.65], [3.03, 9.28, 1.35]], "Ti": [[5.39, 4.64, 2.46], [4.23, 9.03, 8.61], [6.38, 4.67, 9.63], [5.41, 10.59, 2.36], [2.21, 6.76, 2.29], [1.08, 9.19, 5.09], [0.34, 2.07, 1.84], [5.9, 7.82, 6.54], [3.22, 2.39, 8.32], [2.63, 3.76, 2.12], [10.19, 10.16, 1.44], [6.16, 6.95, 11.02], [9.23, 4.23, 1.59], [3.42, 7.61, 10.97], [7.88, 8.4, 1.41], [7.91, 10.42, 5.17], [3.92, 9.96, 5.89], [5.79, 0.45, 9.07], [3.5, 5.24, 9.2], [7.86, 7.66, 4.13], [6.91, 2.02, 2.06], [9.97, 7.15, 5.78], [1.1, 6.64, 7.08], [3.39, 10.82, 10.73], [0.8, 4.15, 8.51], [10.35, 7.13, 1.88], [9.38, 1.79, 11.13]]}}, "density": {"method": "The volume that VASP's r²SCAN gave after the learned potential's quench.", "known_error": "Against 31 measured amorphous metals it was 3% high on average, and its root-mean-square error in a change was 9%.", "g_per_cm3": 9.21}, "resistivity": {"method": "Calculated by the Kubo–Greenwood formula, in r²SCAN without spin, by our plane-wave PAW DFT code, at 500 eV on a shifted 3×3×3 mesh. The formula's delta function is broadened to a half-width of 0.1 eV at 1/e of its height. The conductivity is averaged over the axes. The structure is VASP's relaxed one, with no thermal motion, so the temperature enters only by the Fermi function. Spin–orbit coupling, localisation beyond the cell, and a real sample's impurities, voids and surfaces are left out.", "known_error": "It narrowly missed our bar on 93 measured amorphous metals with under 40% of Mn, Fe and Co. It was about 10% low on average, and the root-mean-square error of the logarithm was 26% (32% among films), against 53% for one constant. By a split made afterwards, the 71 that are based on transition metals give 21% against 28%, with 83% of clearly different pairs in the right order, where our bar is 85%. All ten that measure over 300 µΩ cm came out at 0.4 to 0.7 of that. Only one of the 93 held nitrogen, and none was a boride or phosphide of an early transition metal.", "cautions": ["Some of these results are doubtful; see the notes after them."], "at_300_k_microohm_cm": 212.0, "at_other_broadenings_microohm_cm": {"0.05 eV": 199.0, "0.2 eV": 209.0, "0.4 eV": 196.0}, "notes_on_the_results": {"cautions": ["In this cell, the program found no broadening at which the conductivity is level at 300 K.", "The ten checked alloys that were calculated at over 200 µΩ cm came out at 0.5 to 1.4 of their measured values, and mostly too low."]}}, "density_of_states": {"method": "Our sums over the same levels, in r²SCAN without spin, by our plane-wave PAW DFT code, each broadened by exp(−x²/s²) with s = 0.15 eV, and counting both spins.", "known_error": "It wasn't checked against measurements. A measured Sommerfeld coefficient is larger than the bare one, by the electrons' coupling to vibrations and spins.", "at_the_fermi_level_per_ev_and_atom": 0.76}, "run_times": ["r²SCAN ground state and Kubo–Greenwood sums in our DFT code (100 atoms): 381 s on 16 vCPUs (AMD EPYC)."]}